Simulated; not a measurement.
{"formula": "Mg14CuSn", "space_group": "P-6m2", "property": "orbital make-up of the electronic states", "method": {"name": "r²SCAN, with Löwdin's projections of the states", "program": "our DFT code", "known_error": "In our tests on 61 crystals, our DFT code and VASP agreed within 0.05 eV on a centre and 1 point on a share nine times in ten, but another choice of orbitals often changes a share by 10 to 60% of itself, and typically moves a centre by 0.1 eV, or by 0.3 for an early metal's d and 0.7 for a metal's p."}, "notes": ["Our DFT code projects the states on free atoms' orbitals, made orthogonal by Löwdin's method, and our own script averages over energy, so counts and shares are approximate.", "A shell's centre is the mean energy of the middle 80% of its filled states, over all its element's atoms, and its marks are the means around their 10% and 90% points. Its count includes its share of the bonds, so a formally empty shell has one too.", "Energies are from the Fermi level, and states are counted down to −12 eV, or −17 for Sn 5s and Sn 5p. A shell may have gaps between its marks, so its centre is a mean and needn't be a level. Weight in a distant band can pull a mark far out, and the centre too.", "Densities of states are of both spins, and are converged to about 5%, except beside narrow peaks and in dips. Those at the Fermi level are averaged over about 0.1 eV, so beside a steep edge they take in its tail.", "These states are calculated without spin–orbit coupling, which would split Sn 5p."], "caution": "Some of these results are doubtful; see the notes after them.", "structure": {"cell": {"a": 6.266, "c": 10.124}, "sites": [["Mg", "2g", 0, 0, 0.2511], ["Mg", "3j", 0.8353, 0.1647, 0], ["Mg", "3k", 0.8329, 0.1671, 0.5], ["Mg", "6n", 0.4975, 0.5025, 0.2395], ["Cu", "1c", "1/3", "2/3", 0], ["Sn", "1d", "1/3", "2/3", 0.5]], "relaxed_in": "r²SCAN", "starting_structure": "a calculated one from the Alexandria database"}, "values": {"filled_shells": {"Cu 3d": {"electrons_per_atom": 9.9, "centre_eV": -2.84, "lower_mark_eV": -3.2, "upper_mark_eV": -2.4}, "Sn 5s": {"electrons_per_atom": 1.9, "centre_eV": -7.57, "lower_mark_eV": -8.8, "upper_mark_eV": -2.8}, "Sn 5p": {"electrons_per_atom": 4.2, "centre_eV": -3.03, "lower_mark_eV": -5.4, "upper_mark_eV": -0.9}}, "states_at_the_fermi_level_per_eV_per_atom": 0.38, "mean_states_per_eV_per_atom_in_ranges_from_the_fermi_level": {"−1.5 to 0 eV": 0.36, "−0.3 to 0 eV": 0.35, "0 to 0.3 eV": 0.37, "0 to 1.5 eV": 0.41}, "shares_at_the_fermi_level_percent": {"Sn 5p": 9, "Cu 3d": 1, "Sn 5s": 1, "the rest": 89}, "states_at_the_fermi_level_per_eV_per_atom_of_its_element": {"Cu 3d": 0.068, "Sn 5s": 0.05, "Sn 5p": 0.52}}, "ground_state": {"method": "r²SCAN", "program": "our DFT code", "energy_above_hull_meV_per_atom": 69, "magnetic_order": "none"}, "notes_on_the_results": {"notes": ["Within 1.5 eV of the Fermi level the density of states, per eV and atom and averaged over about 0.1 eV, is highest (0.47) at +1.00 eV. Within 1.5 eV of the Fermi level it is lowest (0.29) at −0.60 eV.", "The rest of the states lies in shells that aren't named, such as most elements' outer s, or in no orbital, as between the atoms. At the Fermi level it is so large that the named shells are a poor description. Most metals' empty p shells aren't projected on, so their neighbours' counts and shares take in part of that weight.", "The remaining notes are on the crystal's structure and ground state.", "Learned potentials relaxed some other structures of this formula and put them higher, and DFT didn't calculate them, so one may still be lower."]}, "run_times": {"this_property": ["Our DFT code, r²SCAN single point with density of states (16 atoms, 196 k-points, 1,008-point k-mesh for the density of states): 33 s on 16 vCPUs (AMD EPYC)."]}}